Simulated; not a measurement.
{"formula": "LaYAu", "space_group": "Amm2", "property": "Bader charges", "method": {"name": "r²SCAN, with Bader's analysis of the density", "program": "our DFT code", "known_error": "In our tests on over 100 crystals, our DFT code's and VASP's mean charges of an element differed by 0.01 e in the median, and by about 0.3 e at most, in perchlorates, where our DFT code's match a calculation with all the electrons."}, "notes": ["Sites are numbered by element in the order of the structure's list, and are given only where an element's atoms differ by 0.05 e or more.", "A Bader charge is not an oxidation state: in a salt it's usually smaller, and in an alloy it also counts how the atoms share the space.", "Our own script averages the atoms' charges, and gives any maximum of the density on a bond between two like atoms of a non-metal or metalloid to those atoms.", "Electrons between the atoms, as in an electride, count as an atom's unless the density has a maximum there.", "The values leave out spin–orbit coupling."], "structure": {"cell": {"a": 5.043, "b": 12.23, "c": 8.462}, "sites": [["La", "2a", 0, 0, 0], ["La", "4d", 0, 0.194, 0.4012], ["Y", "2b", 0.5, 0, 0.3154], ["Y", "4e", 0.5, 0.1387, 0.7099], ["Au", "2a", 0, 0, 0.6297], ["Au", "4e", 0.5, 0.1587, 0.0546]], "relaxed_in": "r²SCAN", "starting_structure": "a calculated one from the Alexandria database"}, "values": {"mean_charges_e": {"La": 1.16, "Y": 1.31, "Au": -2.47}, "charges_of_unlike_sites_e": {"La1": 1.32, "La2": 1.08, "Y1": 1.05, "Y2": 1.44, "Au1": -2.71, "Au2": -2.35}, "mean_basin_volumes_Å3": {"La": 27.1, "Y": 20.3, "Au": 39.6}}, "ground_state": {"method": "r²SCAN", "program": "our DFT code", "energy_above_hull_meV_per_atom": 46, "magnetic_order": "none"}, "run_times": {"this_property": ["Our DFT code, r²SCAN single point with Bader charges (9 atoms, 336 k-points): 87 s on 4 vCPUs (Intel Xeon)."]}}